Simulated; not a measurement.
{"conductor": "Ru (hcp)", "space_group": "P6_3/mmc (194)", "shape": "a free-standing (0001) film", "atoms_in_the_bare_cut's_repeat": "Ru14", "cover_on_the_upper_face": "F", "nominal_thickness_nm_at_r²SCAN's_lattice": 2.99, "series": ["The (0001) films of Ru (hcp), with F on the upper face", "Covers on the 2.99 nm (0001) film of Ru (hcp)"], "about": "The ballistic conductance counts the channels that are open along the current, with the atoms at rest. It's the most that this perfect periodic structure could pass, with ideal contacts, and isn't a resistivity: a real line conducts far less once it's longer than a mean free path, and roughness can scatter its surface's states most.", "method": "Plane-wave PAW DFT in VASP, in r²SCAN, PBEsol and RPBE, at 450 eV, with the datasets F and Ru_pv, about 13 Å of vacuum and no dipole correction. The structure is r²SCAN's, and in PBEsol and RPBE it's scaled evenly to that method's own bulk volume, without being relaxed again. The self-consistent run, which gives the work function, has a Gaussian smearing of 0.06 eV, and k-points that span 60 Å or more. In its fixed potential we took the bands and their slopes at 170 k-points in r²SCAN. Our own script then continued each level linearly across its cell of that mesh, found the chemical potential at 300 K, and averaged the number of open channels over the electrons' energies. The bulk's values are calculated likewise, along the same direction. The nominal thickness is that of a layer that holds the conductor's atoms at the bulk's mean volume for an atom. The adsorption energy is over the bare film and half of a molecule of F2, at 0 K and with no zero-point energy, so a negative one binds. 1 fΩ m² is 10⁻¹⁵ Ω m², and one quantum is 77.5 µS.", "structure_found_by": "It's a flat cut through the crystal. It keeps r²SCAN's bulk lattice along its plane, in the shortest repeat. PBEsol relaxed all its atoms, both as cut and from a shaken start with no symmetry. The shaken one ended no lower, to within 6 meV, so r²SCAN then relaxed the other. Longer repeats and other packings weren't searched, so it needn't be the lowest form, and a real film might reconstruct or break up. One F atom in each 2 of those repeats was then set on the upper face at 6 places in turn, and the whole film was shaken and relaxed in PBEsol. Those ended up to 0.00 eV apart, and r²SCAN relaxed the lowest, in any symmetry that it nearly had and that cost it no energy. Other coverages, other orders and starts beneath the face weren't tried. The cover has one atom in every 2 repeats of the bare film, or 7.9 per nm². It's perfectly ordered, so it changes the bands but scatters nothing. Its atoms lie 2.7 Å apart, in rows that are 4.7 Å apart and run at 60° to [11-20] and 30° to [1-100]. r²SCAN's relaxation has 0.1 eV of smearing, and k-points that span 40 Å or more. With those it also tried a start with parallel moments and one with mixed signs. No moment of 0.1 μB stayed that lowers the cell by 3 meV, so the final runs start with no spin.", "tests": "Our sums gave free electrons' exact conductance within 1% in one, two and three dimensions, but they can miscount at a node or a small gap, usually upwards, unless the mesh there is very fine. Several metals' bulk conductances are within about 1% of those that a second code, our DFT code, gave by another method, and CoSi's and CuAl2's within 3%. A finer mesh moved most tested bulks' by at most about 1%. In seven films, of Cu, Ru, Mo, NiAl, MoP, CoSi and NbAs, a cutoff of 600 eV, 5 Å more vacuum, denser k-points or a finer mesh for the bands moved r²SCAN's conductance by at most 1.1%, its excess energy by 0.4% and its work function by 0.03 eV (0.7%). ", "lab_check": "The conductance hasn't been checked against measurements. The work functions missed our check, on 24 clean faces of ten elements, in films of 1.5 nm or more, against Derry, Kern and Worth's recommended values (as arXiv:1902.07811 quotes them). On average r²SCAN's were 0.28 eV (5.9%) off, PBEsol's 0.20 eV (4.2%) and RPBE's 0.41 eV (8.7%), mostly too low, where our mark was 5%. Their changes between faces were 38 to 43% off, against a mark of 35%, though about 89% had the right sign.", "results": {"r²SCAN": {"ballistic_conductance_along": {"[11-20]": {"in_quanta_of_2e2_over_h_per_nm_of_width": 52.3, "per_area_of_the_cross_section_per_fOhm_m2": 1.36, "the_bulk's_per_fOhm_m2": 1.46, "over_the_bulk's": 0.931, "over_the_bare_film's": 0.903, "quanta_with_the_chemical_potential_shifted_by_eV": {"-0.2": 48.9, "-0.1": 50.0, "+0.1": 51.7, "+0.2": 52.0}, "conductivity_over_the_bulk's_if_all_states_had_one_lifetime": 0.749}, "[1-100]": {"in_quanta_of_2e2_over_h_per_nm_of_width": 53.6, "per_area_of_the_cross_section_per_fOhm_m2": 1.39, "the_bulk's_per_fOhm_m2": 1.41, "over_the_bulk's": 0.99, "over_the_bare_film's": 0.945, "quanta_with_the_chemical_potential_shifted_by_eV": {"-0.2": 50.7, "-0.1": 51.7, "+0.1": 53.2, "+0.2": 53.3}, "conductivity_over_the_bulk's_if_all_states_had_one_lifetime": 0.816}}, "density_of_states_at_the_chemical_potential_per_eV_and_atom_of_the_conductor": 0.911, "the_bulk's_density_of_states": 0.771, "mean_of_the_two_faces'_work_functions_eV": 5.72, "adsorption_energy_eV_per_atom": -3.17}, "PBEsol": {"lengths_scaled_by": 0.9942, "ballistic_conductance_along": {"[11-20]": {"in_quanta_of_2e2_over_h_per_nm_of_width": 52.2, "per_area_of_the_cross_section_per_fOhm_m2": 1.36, "the_bulk's_per_fOhm_m2": 1.47, "over_the_bulk's": 0.927, "over_the_bare_film's": 0.901, "quanta_with_the_chemical_potential_shifted_by_eV": {"-0.2": 49.5, "-0.1": 49.9, "+0.1": 52.2, "+0.2": 52.2}, "conductivity_over_the_bulk's_if_all_states_had_one_lifetime": 0.749}, "[1-100]": {"in_quanta_of_2e2_over_h_per_nm_of_width": 53.5, "per_area_of_the_cross_section_per_fOhm_m2": 1.4, "the_bulk's_per_fOhm_m2": 1.42, "over_the_bulk's": 0.985, "over_the_bare_film's": 0.944, "quanta_with_the_chemical_potential_shifted_by_eV": {"-0.2": 51.3, "-0.1": 51.8, "+0.1": 53.6, "+0.2": 53.6}, "conductivity_over_the_bulk's_if_all_states_had_one_lifetime": 0.819}}, "density_of_states_at_the_chemical_potential_per_eV_and_atom_of_the_conductor": 0.917, "the_bulk's_density_of_states": 0.777, "mean_of_the_two_faces'_work_functions_eV": 5.7, "adsorption_energy_eV_per_atom": -3.01}, "RPBE": {"lengths_scaled_by": 1.0099, "ballistic_conductance_along": {"[11-20]": {"in_quanta_of_2e2_over_h_per_nm_of_width": 52.0, "per_area_of_the_cross_section_per_fOhm_m2": 1.34, "the_bulk's_per_fOhm_m2": 1.43, "over_the_bulk's": 0.931, "over_the_bare_film's": 0.903, "quanta_with_the_chemical_potential_shifted_by_eV": {"-0.2": 48.8, "-0.1": 49.6, "+0.1": 51.5, "+0.2": 51.9}, "conductivity_over_the_bulk's_if_all_states_had_one_lifetime": 0.747}, "[1-100]": {"in_quanta_of_2e2_over_h_per_nm_of_width": 53.2, "per_area_of_the_cross_section_per_fOhm_m2": 1.37, "the_bulk's_per_fOhm_m2": 1.38, "over_the_bulk's": 0.989, "over_the_bare_film's": 0.944, "quanta_with_the_chemical_potential_shifted_by_eV": {"-0.2": 50.7, "-0.1": 51.3, "+0.1": 52.9, "+0.2": 53.0}, "conductivity_over_the_bulk's_if_all_states_had_one_lifetime": 0.814}}, "density_of_states_at_the_chemical_potential_per_eV_and_atom_of_the_conductor": 0.995, "the_bulk's_density_of_states": 0.845, "mean_of_the_two_faces'_work_functions_eV": 5.5, "adsorption_energy_eV_per_atom": -2.69}}, "agreement_on_the_conductance_per_area": {"[11-20]": {"range_across_methods_as_percent_of_their_mean": 2, "it_is": "below the bulk's in every method"}, "[1-100]": {"range_across_methods_as_percent_of_their_mean": 2, "it_is": "within 3% of the bulk's in at least one method"}}, "inside_the_film": {"about": "In r²SCAN. The shares of the conductance along [11-20] weigh each state by its projections on the atoms' spheres, which favour d orbitals.", "layers": 14, "spacings_of_the_top_layers_in_the_bulk_and_here_A": [[2.132, 2.028], [2.132, 2.151], [2.132, 2.152]], "the_cover": {"atoms_per_nm2": 7.9, "height_over_the_conductor's_highest_atom_A": 1.66, "bonds_within_1.25_times_its_shortest_A": {"Ru": [2.1, 2.35, 2.35]}, "percent_of_the_conductance": 0.4}, "percent_of_the_conductance_by_layer_from_the_top": [["Ru2", 8.5], ["Ru2", 5.4], ["Ru2", 6.7], ["Ru2", 7.0], ["Ru2", 6.8], ["Ru2", 7.0], ["Ru2", 7.3], ["Ru2", 7.2], ["Ru2", 6.8], ["Ru2", 7.1], ["Ru2", 7.1], ["Ru2", 6.8], ["Ru2", 6.5], ["Ru2", 9.5]], "surface_states": {"about": "States with over three quarters of their weight within 5 Å of the outermost atoms. We haven't tested which of them are topological.", "percent_of_the_conductance": 3, "percent_of_the_atoms_that_lie_there": 38}}, "structure_in_r²SCAN": {"repeat_A": [[4.063, 2.3457, 0.0], [-1.3543, 2.3458, 0.0]], "currents'_directions": {"[11-20]": [1.0, 0.0, 0.0], "[1-100]": [0.0, -1.0, 0.0]}, "atoms_A": [["Ru", 2.713, 1.581, 7.554], ["Ru", 1.359, 0.799, 9.604], ["Ru", 2.713, 1.581, 11.743], ["Ru", 1.362, 0.801, 13.891], ["Ru", 2.715, 1.582, 16.025], ["Ru", 1.363, 0.802, 18.156], ["Ru", 2.717, 1.583, 20.292], ["Ru", 1.367, 0.804, 22.428], ["Ru", 2.722, 1.586, 24.566], ["Ru", 1.372, 0.806, 26.701], ["Ru", 2.727, 1.589, 28.824], ["Ru", 1.379, 0.811, 30.978], ["Ru", 2.722, 1.586, 33.147], ["Ru", 1.312, 0.772, 35.151], ["Ru", 4.064, 3.925, 7.554], ["Ru", 2.713, 3.145, 9.603], ["Ru", 4.068, 3.927, 11.741], ["Ru", 2.717, 3.147, 13.889], ["Ru", 4.069, 3.928, 16.023], ["Ru", 2.718, 3.148, 18.154], ["Ru", 4.071, 3.929, 20.289], ["Ru", 2.721, 3.149, 22.426], ["Ru", 4.076, 3.932, 24.562], ["Ru", 2.728, 3.153, 26.694], ["Ru", 4.079, 3.933, 28.82], ["Ru", 2.721, 3.149, 30.97], ["Ru", 4.081, 3.935, 33.104], ["Ru", 2.739, 3.16, 35.156], ["F", 0.199, 0.13, 36.812]]}, "run_times": ["r²SCAN relaxation of a bulk crystal, in VASP, 2 runs (2 atoms): 24 to 67 s each on 16 vCPUs (AMD EPYC).", "r²SCAN bands of a bulk crystal, in VASP (2 atoms): 178 s on 16 vCPUs (AMD EPYC).", "PBEsol relaxation of a bulk crystal, in VASP, 2 runs (2 atoms): 9 to 29 s each on 16 vCPUs (AMD EPYC).", "PBEsol bands of a bulk crystal, in VASP (2 atoms): 74 s on 16 vCPUs (AMD EPYC).", "RPBE relaxation of a bulk crystal, in VASP, 2 runs (2 atoms): 18 to 44 s each on 16 vCPUs (AMD EPYC, Intel Xeon).", "RPBE bands of a bulk crystal, in VASP (2 atoms): 67 s on 16 vCPUs (AMD EPYC).", "PBEsol relaxation of a film, in VASP, 2 runs (14 atoms): 751 to 1,420 s each on 16 vCPUs (AMD EPYC).", "r²SCAN relaxation of a film, in VASP (14 atoms): 1,174 s on 16 vCPUs (AMD EPYC).", "r²SCAN single point of a film, in VASP, 3 runs (14 atoms): 983 to 2,124 s each on 16 vCPUs (AMD EPYC, Intel Xeon).", "r²SCAN bands of a film, in VASP, 2 runs (14 atoms): 1,431 to 3,417 s each on 16 vCPUs (AMD EPYC, Intel Xeon).", "r²SCAN single point of a bulk crystal, in VASP (2 atoms): 41 s on 16 vCPUs (AMD EPYC).", "single point or bands in VASP, with no result, 2 runs: 1,535 to 1,971 s each on 16 vCPUs (AMD EPYC).", "PBEsol bands of a film, in VASP (14 atoms): 793 s on 16 vCPUs (Intel Xeon).", "PBEsol single point of a bulk crystal, in VASP (2 atoms): 17 s on 16 vCPUs (AMD EPYC).", "RPBE bands of a film, in VASP (14 atoms): 729 s on 16 vCPUs (Intel Xeon).", "RPBE single point of a bulk crystal, in VASP (2 atoms): 25 s on 16 vCPUs (Intel Xeon).", "PBEsol relaxation of a film, in VASP, 7 runs (29 atoms): 561 to 8,603 s each on 32 vCPUs (AMD EPYC, Intel Xeon).", "PBEsol relaxation of a film, in VASP, which ended unfinished, 2 runs (29 atoms): 14,576 to 14,924 s each on 32 vCPUs (Intel Xeon).", "r²SCAN relaxation of a film, in VASP (29 atoms): 10,171 s on 32 vCPUs (Intel Xeon).", "r²SCAN single point of a film, in VASP, 2 runs (29 atoms): 5,133 to 5,202 s each on 32 vCPUs (AMD EPYC, Intel Xeon).", "single point or bands in VASP, with no result as it passed its time limit: 60,004 s on 32 vCPUs (Intel Xeon).", "r²SCAN bands of a film, in VASP (29 atoms): 21,102 s on 32 vCPUs (AMD EPYC).", "r²SCAN relaxation of a molecule, in VASP, 2 runs (2 atoms): 22 to 31 s each on 16 vCPUs (AMD EPYC).", "r²SCAN single point of a molecule, in VASP (2 atoms): 42 s on 16 vCPUs (AMD EPYC).", "PBEsol bands of a film, in VASP (29 atoms): 4,417 s on 32 vCPUs (AMD EPYC).", "PBEsol single point of a film, in VASP (14 atoms): 837 s on 16 vCPUs (Intel Xeon).", "PBEsol relaxation of a molecule, in VASP, 2 runs (2 atoms): 6 to 47 s each on 16 vCPUs (AMD EPYC).", "PBEsol single point of a molecule, in VASP (2 atoms): 12 s on 16 vCPUs (AMD EPYC).", "RPBE bands of a film, in VASP (29 atoms): 4,122 s on 32 vCPUs (AMD EPYC).", "RPBE single point of a film, in VASP (14 atoms): 681 s on 16 vCPUs (AMD EPYC).", "RPBE relaxation of a molecule, in VASP, 2 runs (2 atoms): 8 to 17 s each on 16 vCPUs (AMD EPYC).", "RPBE single point of a molecule, in VASP (2 atoms): 12 s on 16 vCPUs (AMD EPYC)."]}